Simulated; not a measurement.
{"formula": "CaMgGe", "space_group": "Pnma", "property": "surface energy and band edges", "of": {"face": "(0 0 1)", "termination": "Ca, with Ge at 0.55 Å beneath it as cut"}, "method": {"name": "r²SCAN on a slab, with HSE06 for the band edges that are marked so", "program": "dft", "known_error": "In our tests on ten faces, ionisation energies were on average 0.4 eV off in HSE06 and 0.8 in r²SCAN, and up to 1.1 and 1.7 too low (MgO), and seven faces' affinities 0.3 and 0.4 eV off on average, and up to 0.9 and 1.2; the surface energy is untested."}, "notes": ["The cut breaks 12.0 Ca–Ge (3.22 Å) and 6.0 Mg–Ge (2.85 Å) bonds per nm², besides 18.0 Ca–Mg (3.31 to 3.32 Å) contacts, for the two new faces together.", "The slab is bare and stoichiometric. A learned potential (PET-OMat) chose its cut and starting positions, from which r²SCAN relaxed it, with its middle held. A reconstruction may have been missed."], "caution": "The crystal's structure or ground state is in some doubt; see the notes after the results.", "structure": {"cell": {"a": 7.5, "b": 4.439, "c": 8.33}, "sites": [["Ca", "4c", 0.0197, 0.25, 0.1805], ["Mg", "4c", 0.1428, 0.25, 0.5634], ["Ge", "4c", 0.2691, 0.25, 0.8856]], "relaxed_in": "r²SCAN", "starting_structure": "a calculated one from the Materials Project", "slab": {"atoms": 36, "thickness_A": 25.0, "surface_cell": {"a": 4.44, "b": 7.5, "gamma": 90.0}}}, "values": {"surface_energy_J_per_m2": 0.91, "ionisation_energy_eV": 2.41, "electron_affinity_eV": 2.21, "ionisation_energy_hse06_eV": 2.47, "electron_affinity_hse06_eV": 2.18, "gap_at_face_eV": 0.2, "tensile_surface_stress_averaged_over_directions_N_per_m": 0.1, "outer_atoms_move_out_from_slab_middle_A": {"Ca": -0.04}}, "ground_state": {"method": "r²SCAN", "program": "dft", "energy_above_hull_meV_per_atom": 0, "magnetic_order": "none"}, "notes_on_the_results": {"notes": ["The remaining notes are on the crystal's structure and ground state.", "Learned potentials relaxed some other structures of this formula and put them higher, and DFT didn't calculate them, so one may still be lower.", "In r²SCAN, a gap as narrow as this crystal's is often half the real one, or less."]}, "run_times": {"this_property": ["The learned potential PET-OMat, first guess at the structure, which DFT may not use (12 atoms): 9 s on 4 vCPUs (Intel Xeon).", "The learned potential PET-OMat, screening and relaxations of candidate slabs, 3 runs (at most 128 atoms): from 36 s (1 face) to 3.7 min (13 faces) on 16 vCPUs (AMD EPYC), summing to 4.9 min.", "r²SCAN relaxation in a fixed cell, 7 runs (cell with vacuum): from 14 s (24 atoms, 15 k-points, 5 steps) to 58 s (36 atoms, 36 k-points, 4 steps) on 16 vCPUs (AMD EPYC), summing to 3.0 min.", "r²SCAN single point, 6 runs: from 13 s (24 atoms, 28 k-points, cell with vacuum) to 49 s (36 atoms, 65 k-points, cell with vacuum) on 16 vCPUs (AMD EPYC), summing to 2.7 min.", "r²SCAN single point, 6 runs: from 14 s (12 atoms, 140 k-points) to 54 s (24 atoms, 28 k-points, cell with vacuum) on 4 vCPUs (AMD EPYC), summing to 2.5 min.", "r²SCAN single point with band energies, 3 runs (36 atoms, cell with vacuum): from 44 s (28 k-points, bands at 26 k-points) to 77 s (65 k-points, bands at 21 k-points) on 16 vCPUs (AMD EPYC), summing to 3.1 min.", "r²SCAN single point with band energies, 2 runs (12 atoms, bands at 1 k-point): 10 s (54 k-points) and 11 s (72 k-points) on 4 vCPUs (AMD EPYC).", "HSE06 single point with band energies, 2 runs (12 atoms, 54 k-points, bands at 4 k-points): 28 s each on 16 vCPUs (AMD EPYC).", "HSE06 single point, 3 runs (24 atoms, cell with vacuum): from 55 s (8 k-points) to 71 s (12 k-points) on 16 vCPUs (AMD EPYC), summing to 3.2 min.", "Together these used 5.0 vCPU-hours.", "These runs were for 3 cuts of its faces together."]}}